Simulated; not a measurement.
{"formula": "La2MnRh3P4", "space_group": "P-4m2", "property": "relaxed structure and formation energy", "method": {"name": "r²SCAN", "program": "dft", "known_error": "On magnetic metals in our tests, it missed measured formation enthalpies by 0.08 eV per atom and volumes by 2% on average. Its competing phases and elements may have used any of our builds. Put on one zero, their energies agreed within 0.13 meV per atom in nine of ten, but about one magnetic run in fifty ended in another state."}, "notes": ["A learned potential took the relaxation's first steps, and DFT finished it. No distortion of lower symmetry was looked for, except any that an order of spins or orbitals brings, so the crystal may be unstable against one.", "The hull is built from a list of measured and predicted phases of these elements, in the same method. Most of those were relaxed by a learned potential and then loosely by DFT, which in a few left the potential's cell as it was.", "In our tests the cohesive energies of 22 transition metals missed by 0.4 eV per atom on average, and a compound carries its elements' errors in proportion.", "The states at the Fermi level are averaged over about 0.1 eV.", "A label such as Rh1 counts that element's sites, in the structure's order.", "Our list of phases has no other structure of this formula, so none was compared.", "A non-collinear magnetic order, of which none was calculated, may be lower.", "r²SCAN can give a metal moments that are too large, or that the real one lacks, and can choose the wrong order."], "caution": "Some of these results are doubtful; see the notes after them.", "structure": {"cell": {"a": 4.216, "c": 9.711}, "sites": [["La", "2g", 0, 0.5, 0.2606], ["Mn", "1a", 0, 0, 0], ["Rh", "1b", 0.5, 0.5, 0], ["Rh", "2g", 0, 0.5, 0.6072], ["P", "1c", 0.5, 0.5, 0.5], ["P", "1d", 0, 0, 0.5], ["P", "2g", 0, 0.5, 0.8625]], "relaxed_in": "r²SCAN", "before_relaxation": {"source": "a calculated one from the Alexandria database", "space_group": "P-4m2", "cell": {"a": 4.198, "c": 9.552}, "sites": [["La", "2g", 0, 0.5, 0.2583], ["Mn", "1a", 0, 0, 0], ["Rh", "1b", 0.5, 0.5, 0], ["Rh", "2g", 0, 0.5, 0.6144], ["P", "1c", 0.5, 0.5, 0.5], ["P", "1d", 0, 0, 0.5], ["P", "2g", 0, 0.5, 0.8766]]}}, "values": {"formation_energy_eV_per_atom": -1.19, "energy_above_hull_meV_per_atom": 18, "cohesive_energy_eV_per_atom": 5.29, "band_gap_eV": 0.0, "states_at_fermi_level_per_eV_per_atom": 0.36, "unenhanced_sommerfeld_coefficient_mJ_per_K2_per_mol_of_atoms": 0.85, "density_g_per_cm3": 7.36, "volume_Å3_per_atom": 17.26, "magnetic_order": "antiferromagnetic", "kind_of_order_is_decided_in_this_method": true, "net_moment_μB_per_formula_unit": 0.0, "dimensions_of_bonding": 3, "is_polar": false, "nearest_neighbours_Å": {"Rh–P": 2.35, "Mn–P": 2.5, "La–P": 3.14}, "neighbours": {"La": "8 P (4 at 3.14 and 4 at 3.21 Å), 7 Rh (4 at 3.25, 2 at 3.29 and 1 at 3.37 Å) and 2 Mn at 3.29 Å [1 more P at 3.87 Å]", "Mn": "4 P at 2.50 Å, 4 Rh at 2.98 Å and 4 La at 3.29 Å [MnP₄ tetrahedron, angles 107 to 115°]", "Rh1": "4 P at 2.50 Å, 4 Mn at 2.98 Å and 4 La at 3.29 Å [RhP₄ tetrahedron, angles 107 to 115°]", "Rh2": "5 P (4 at 2.35 and 1 at 2.48 Å) and 5 La (4 at 3.25 and 1 at 3.37 Å) [distorted RhP₅ square pyramid]", "P1 and P2": "4 Rh at 2.35 Å and 4 La at 3.14 Å", "P3": "3 Rh (1 at 2.48 and 2 at 2.50 Å), 2 Mn at 2.50 Å and 4 La at 3.21 Å"}, "shortest_distances_of_other_pairs_Å": {"Rh–Rh": 3.64}, "lowest_mixture_of_other_formulas": [{"formula": "LaP", "space_group": "Fm-3m", "share_of_atoms": 0.4, "formation_energy_eV_per_atom": -1.823, "structure_is_from": "the Materials Project"}, {"formula": "Rh2P", "space_group": "Fm-3m", "share_of_atoms": 0.3, "formation_energy_eV_per_atom": -0.844, "structure_is_from": "the Materials Project"}, {"formula": "MnRhP", "space_group": "Pnma", "share_of_atoms": 0.3, "formation_energy_eV_per_atom": -0.752, "structure_is_by_analogy": true}], "energy_above_that_mixture_meV_per_atom": 18}, "notes_on_the_results": {"notes": ["Through its 8 P, La shares faces with 4 La and 5 Rh, edges with 4 La, 2 Mn and 2 Rh, and corners with 4 La, 4 Mn and 8 Rh. Through its 4 P, Mn shares edges with 4 La and 4 Rh, and corners with 8 La, 4 Mn (Mn–P–Mn 115°) and 4 Rh. Through its 4 P, Rh1 shares edges with 4 La and 4 Mn, and corners with 8 La and 8 Rh (Rh–P–Rh 115 to 122°). Through its 5 P, Rh2 shares faces with 5 La, edges with 4 Rh, and corners with 4 La, 2 Mn and 6 Rh (Rh–P–Rh 122 to 127°).", "The formation energy is relative to double hcp La, antiferromagnetic δ-Mn (lower in r²SCAN than its usual form), fcc Rh and black P (measured enthalpies usually start from red P or else from white P, which lies higher).", "In its magnetic order, a distortion shifts atoms by up to 0.02 Å, which is averaged out in the structure that is given."]}, "run_times": {"relaxation_and_ground_state": ["The learned potential PET-OMat, first guess at the structure, which DFT may not use (10 atoms): 13 s on 4 vCPUs (AMD EPYC).", "r²SCAN single point, 3 runs (10 atoms, spin-polarised): from 14 s (64 k-points) to 26 s (324 k-points, light settings) on 4 vCPUs (AMD EPYC), summing to 65 s.", "r²SCAN single point, 13 runs (spin-polarised): from 12 s (10 atoms, 512 k-points, light settings) to 3.0 min (40 atoms, 216 k-points) on 16 vCPUs (AMD EPYC), summing to 10 min.", "r²SCAN relaxation, 3 runs (spin-polarised): from 18 s (10 atoms, 256 k-points, 5 steps) to 2.0 min (40 atoms, 72 k-points, 4 steps) on 16 vCPUs (AMD EPYC), summing to 3.0 min.", "r²SCAN single point with band energies (40 atoms, 216 k-points, bands at 76 k-points, spin-polarised): 5.4 min on 16 vCPUs (AMD EPYC).", "Together these used 5.1 vCPU-hours."]}}